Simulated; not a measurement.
{"formula": "Tl2InNpBr8", "space_group": "P2/m", "property": "magnetic ground state among collinear orders", "method": {"name": "r²SCAN+U (U = 1 eV on Np)", "program": "dft", "known_error": "Our tests don't give its error for the magnetic order of a compound of Np or Pu, and it can choose the wrong order, or give one to a crystal that really has none."}, "notes": ["The moments are spins alone, and a site's is that within a sphere whose radius is about 0.4 of its atom's shortest bond.", "The values with spin–orbit coupling rest on a further run, with no atom moved and the spins started along c. All the others leave it out. A small change in an actinide's spin doesn't show that the coupling matters little.", "The moments on neptunium are the spins alone, without the orbital moment, which opposes the spin and is usually as large or larger. The real moments on neptunium, and their order, may be quite different, or they may vanish.", "With spin–orbit coupling a gap in r²SCAN+U is usually too narrow, so it needn't be nearer the real one than the gap without."], "caution": "Some of these results are doubtful; see the notes after them.", "structure": {"cell": {"a": 6.979, "b": 8.587, "c": 7.491, "beta": 91.66}, "sites": [["Tl", "2i", 0, 0.2378, 0], ["In", "1g", 0.5, 0, 0.5], ["Np", "1h", 0.5, 0.5, 0.5], ["Br", "2m", 0.3136, 0, 0.1992], ["Br", "2n", 0.2731, 0.5, 0.1719], ["Br", "4o", 0.2657, 0.2384, 0.6261]], "relaxed_in": "r²SCAN+U (U = 1 eV on Np)", "starting_structure": "a calculated one from the Alexandria database"}, "values": {"magnetic_order": "ferromagnetic", "kind_of_order_is_decided_in_this_method": false, "net_moment_μB_per_formula_unit": 4.0, "magnetisation_T": 0.1, "site_moments_μB": {"Np": 3.77}, "with_spin_orbit": {"sizes_of_spin_moments_μB": {"Np": 3.65}, "net_spin_moment_μB_per_formula_unit": 3.89}, "without_it_on_the_same_k_points": {"sizes_of_spin_moments_μB": {"Np": 3.77}, "net_spin_moment_μB_per_formula_unit": 4.0}, "list_of_orders": [{"order": "spins opposed in none of the Np–Np pairs at 6.98 Å, all at 7.49 Å and all at 8.59 Å", "energy_meV_per_magnetic_atom": -0.1}, {"order": "spins opposed in all of the Np–Np pairs at 6.98 Å, none at 7.49 Å and all at 8.59 Å", "energy_meV_per_magnetic_atom": -0.1}, {"order": "spins opposed in all of the Np–Np pairs at 6.98 Å, all at 7.49 Å and all at 8.59 Å", "energy_meV_per_magnetic_atom": -0.1}, {"order": "spins opposed in none of the Np–Np pairs at 6.98 Å, none at 7.49 Å and all at 8.59 Å", "energy_meV_per_magnetic_atom": -0.1}, {"order": "parallel spins", "energy_meV_per_magnetic_atom": 0}]}, "ground_state": {"method": "r²SCAN+U", "program": "dft", "energy_above_hull_meV_per_atom": 75}, "notes_on_the_results": {"notes": ["By their coarse meshes of k-points, the list's energies can be several meV off.", "The lowest orders that were compared lie within 1 meV per magnetic atom of each other, so in this method the crystal would order only below about 10 K, if at all, unless other pairs of spins couple more strongly.", "The magnetic order is undecided, since the lowest states are too close to rank with confidence. One of them has opposed spins and no net moment, and the values are for another.", "This is the lowest state found from eight collinear starts. The list's distances and energies, per Np, are from rougher runs with fewer k-points, on the structure relaxed from parallel spins. With the full k-points, and relaxed only where that promised a gain, the best other state lies within 0.1 meV per Np of it. The gap depends on the order: in r²SCAN+U and on the same k-points, another state, with opposed spins and no net moment, has a gap that is 0.05 eV wider. The list leaves out further states, from −0.1 up.", "The electrons with a U may settle in several states, and this is the lowest that a search found in this cell."]}}